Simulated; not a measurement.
{"formula": "Ca2SiO4", "space_group": "P2_1/c", "property": "elastic stiffness", "method": {"name": "r²SCAN, from the stresses under strains of about 1% with the atoms relaxed, at 0 K", "program": "dft", "known_error": "In our tests of r²SCAN on semiconductors and insulators without moments, the bulk modulus was typically 6% from the measured one (167 crystals), and the shear modulus 4%, mostly too high (57)."}, "notes": ["The constants are the independent ones, in Voigt's notation, with x along a and y in the plane of a and b.", "The first three moduli are a polycrystal's, as Hill's means of Reuss's and Voigt's bounds, and they give the sound speeds and the Debye temperature. The hydrostatic bulk modulus is a single crystal's, in the limit of zero pressure. The minimum conductivity is Cahill's estimate of what vibrations alone would carry in the same solid fully disordered, at high temperature, and isn't the crystal's.", "An elastically stable crystal can still have unstable vibrations.", "The remaining notes are on the crystal's structure and ground state.", "A real form can lie above another if it is made at high pressure or temperature. DFT can also misrank two forms, as r²SCAN puts rutile above anatase, and hcp Co above bcc.", "The gap in r²SCAN is typically 20 to 30% too narrow, by our tests."], "caution": "Some of these results are doubtful; see the notes after them.", "structure": {"cell": {"a": 8.336, "b": 9.636, "c": 9.965, "beta": 97.06}, "sites": [["Ca", "4e", 0.1234, 0.0491, 0.2904], ["Ca", "4e", 0.1716, 0.0788, 0.9284], ["Ca", "4e", 0.3206, 0.0745, 0.5965], ["Ca", "4e", 0.3996, 0.7171, 0.5624], ["Si", "4e", 0.0199, 0.7042, 0.9299], ["Si", "4e", 0.4519, 0.0691, 0.1934], ["O", "4e", 0.0659, 0.1217, 0.7042], ["O", "4e", 0.0393, 0.6304, 0.4019], ["O", "4e", 0.1136, 0.1926, 0.4627], ["O", "4e", 0.1912, 0.6275, -0.0174], ["O", "4e", 0.2868, -0.0139, 0.1337], ["O", "4e", 0.4006, 0.0355, 0.8308], ["O", "4e", 0.4508, 0.0905, 0.3572], ["O", "4e", 0.4611, 0.217, 0.1172]], "relaxed_in": "r²SCAN", "starting_structure": "a measured one from the Crystallography Open Database"}, "values": {"bulk_modulus_GPa": 77.9, "shear_modulus_GPa": 26.1, "young_modulus_GPa": 70.5, "poisson_ratio": 0.35, "elastically_stable": true, "elastic_constants_GPa": {"C11": 105, "C12": 80.1, "C13": 55.0, "C22": 168, "C23": 75.4, "C33": 123, "C44": 41.9, "C55": 29.8, "C66": 32.3, "C15": 12.6, "C25": -17.7, "C35": 26.8, "C46": 3.3}, "density_g_per_cm3": 2.88, "hydrostatic_bulk_modulus_GPa": 65.0, "bulk_modulus_bounds_GPa": [65.0, 90.7], "shear_modulus_bounds_GPa": [19.1, 33.1], "universal_anisotropy_index": 4.1, "bulk_over_shear_modulus": 2.98, "young_moduli_along_x_y_z_GPa": [49.3, 45.0, 45.1], "linear_compressibilities_along_x_y_z_per_TPa": [10.3, -5.6, 10.7], "longitudinal_sound_speed_km_per_s": 6.25, "transverse_sound_speed_km_per_s": 3.01, "mean_sound_speed_km_per_s": 3.38, "debye_temperature_K": 416, "minimum_lattice_thermal_conductivity_W_per_m_K": 1.2}, "measured": ["Measured on Ca2SiO4 (phase not stated): Young's modulus 140 GPa.", "Measured on Ca2SiO4 (β, P21/c): density 3.27 g/cm³ (298 K).", "Measured on Ca2SiO4 (β, P21/c): density 3.28 g/cm³ (293 K).", "Measured on Ca2SiO4 (orthorhombic): density 2.97 g/cm³ (second of two orthorhombic forms listed)."], "ground_state": {"method": "r²SCAN", "program": "dft", "energy_above_hull_meV_per_atom": 16, "magnetic_order": "none"}, "notes_on_the_results": {"notes": ["The crystal is so anisotropic that its polycrystal's moduli are only a rough guide.", "The remaining notes are on the crystal's structure and ground state.", "The crystal lies 16 meV per atom above another structure of this formula, a measured one (COD 9014595) in space group Pnma."]}, "run_times": {"this_property": ["r²SCAN relaxation in a fixed cell for the elastic constants, 9 runs (56 atoms, 24 k-points): from 20 s (1 step) to 95 s (5 steps) on 16 vCPUs (AMD EPYC), summing to 7.7 min."]}}